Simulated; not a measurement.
{"formula": "TlNiO3", "space_group": "P2_1/c", "property": "relaxed structure and formation energy", "method": {"name": "r²SCAN+U (U = 2.4 eV on Ni)", "program": "our DFT code", "known_error": "On oxides and halides with a U in our tests, it missed measured formation enthalpies by 0.03 eV per atom and volumes by 1% on average. Its competing phases and elements may have used any of our builds. Put on one zero, their energies agreed within 0.13 meV per atom in nine of ten, but about one magnetic run in fifty ended in another state."}, "notes": ["A learned potential took the relaxation's first steps, and DFT finished it. No distortion of lower symmetry was looked for, except any that an order of spins or orbitals brings, so the crystal may be unstable against one.", "The values with spin–orbit coupling rest on a further run, with no atom moved and the spins started along c. All the others leave it out. In our tests on six compounds, our DFT code and VASP differed by 0.01 eV per atom on average in the coupling's effect on the formation energy.", "The hull is built from a list of measured and predicted phases of these elements, in the same method. Most of those were relaxed by a learned potential and then loosely by DFT, which in a few left the potential's cell as it was.", "The energies of the metals with a U, and of O₂, F₂ and Cl₂, each have a shift that is fitted to measured formation enthalpies.", "A label such as Ni1 counts that element's sites, in the structure's order.", "The formation energy is relative to hcp Tl, Ni's fitted energy and O₂'s fitted energy.", "In our tests on oxides of divalent Mn or Ni, the gap in r²SCAN with a U was mostly too narrow, by up to 1.8 eV.", "r²SCAN+U can choose the wrong magnetic order, or give one to a crystal that really has none."], "caution": "Some of these results are doubtful; see the notes after them.", "structure": {"cell": {"a": 5.262, "b": 5.383, "c": 9.226, "beta": 124.81}, "sites": [["Tl", "4e", 0.2328, 0.0498, 0.7485], ["Ni", "2a", 0, 0, 0], ["Ni", "2d", 0.5, 0, 0.5], ["O", "4e", 0.1572, 0.1969, 0.4464], ["O", "4e", 0.2487, 0.7128, 0.4403], ["O", "4e", 0.3647, 0.0454, 0.2603]], "relaxed_in": "r²SCAN+U (U = 2.4 eV on Ni)", "before_relaxation": {"source": "a measured one from the Crystallography Open Database", "space_group": "P2_1/c", "cell": {"a": 5.255, "b": 5.367, "c": 9.207, "beta": 124.8}, "sites": [["Tl", "4e", 0.2368, 0.049, 0.7503], ["Ni", "2a", 0, 0, 0], ["Ni", "2d", 0.5, 0, 0.5], ["O", "4e", 0.139, 0.1912, 0.448], ["O", "4e", 0.2336, 0.7154, 0.4396], ["O", "4e", 0.3655, 0.0473, 0.2594]]}}, "values": {"formation_energy_eV_per_atom": -0.887, "energy_above_hull_meV_per_atom": 49, "band_gap_eV": 0.3, "gap_is_direct": false, "least_direct_gap_eV": 0.53, "density_g_per_cm3": 9.63, "volume_Å3_per_atom": 10.73, "magnetic_order": "ferromagnetic", "kind_of_order_is_decided_in_this_method": true, "net_moment_μB_per_formula_unit": 1.0, "formation_energy_with_spin_orbit_eV_per_atom": -0.867, "band_gap_with_spin_orbit_eV": 0.3, "dimensions_of_bonding": 3, "is_polar": false, "nearest_neighbours_Å": {"Ni–O": 1.9, "Tl–O": 2.22}, "neighbours": {"Tl": "8 O at 2.22 to 2.74 Å [1 more O at 3.14 Å]", "Ni1": "6 O (2 at 2.01, 2 at 2.04 and 2 at 2.06 Å) [NiO₆ octahedron, angles 86 to 94°]", "Ni2": "6 O (4 at 1.90 and 2 at 1.91 Å) [NiO₆ octahedron]", "O1": "2 Ni at 1.90 and 2.01 Å (148° apart) and 3 Tl (1 at 2.23, 1 at 2.49 and 1 at 2.70 Å)", "O2": "2 Ni at 1.90 and 2.04 Å and 3 Tl (1 at 2.23, 1 at 2.46 and 1 at 2.74 Å)", "O3": "2 Ni at 1.91 and 2.06 Å and 2 Tl at 2.22 and 2.27 Å"}, "shortest_distances_of_other_pairs_Å": {"Tl–Ni": 3.07, "Tl–Tl": 3.65, "Ni–Ni": 3.76}, "lowest_mixture_of_other_formulas": [{"formula": "Tl2O3", "space_group": "Ia-3", "share_of_atoms": 0.5, "formation_energy_eV_per_atom": -0.872, "structure_is_from": "the Materials Project"}, {"formula": "Ni7O8", "space_group": "Fm-3m", "share_of_atoms": 0.429, "formation_energy_eV_per_atom": -1.166, "structure_is_from": "our own calculations"}, {"formula": "O2", "share_of_atoms": 0.071}], "energy_above_that_mixture_meV_per_atom": 49}, "measured": ["Measured at an unlisted temperature: a = 5.255 Å, b = 5.367 Å, c = 9.207 Å and β = 124.80° (Kim et al., Chemistry of Materials 14, 4926, 2002; COD 4002507). The relaxed volume is 0.6% larger. In the measured cell, the relaxed fractional coordinates put every atom within 0.11 Å of its measured place.", "The measured magnetic order is antiferromagnetic, at 5 K, by NMR and muon-spin rotation, on a powder (Korosec et al., arXiv:1702.00273, 2017).", "A real order can be non-collinear, or repeat over a longer distance than any of the few arrangements that are calculated.", "Measured: volume 10.66 Å³/atom (diffraction)."], "notes_on_the_results": {"notes": ["Through its 8 O, Tl shares faces with 2 Ni, edges with 4 Tl and 4 Ni, and corners with 6 Tl and 2 Ni. Through its 6 O, each Ni shares faces with 2 Tl, edges with 4 Tl, and corners with 2 Tl and 6 Ni (Ni–O–Ni 145 to 148°).", "Another structure of this formula, a measured one (COD 7221317) in space group Pnma, lies 5 meV per atom above the crystal, which counts as a tie, and has nearly the same volume.", "The relaxed crystal is itself among the listed phases, one from the Materials Project, and the Materials Project or the COD lists a sample in its space group.", "The gap depends on the magnetic order: on the k-points of the final runs in r²SCAN+U, an order with opposed spins at +18.0 meV per Ni has a gap about 0.6 eV wider than the given order's.", "Occupations of the d shells' natural orbitals, out of 1 for each spin, with U = 2.4 eV on Ni: Ni1, majority 1.00 × 3, 0.95, 0.94 and minority 1.00, 0.99 × 2, 0.17, 0.16; Ni2, majority 1.00, 0.99 × 2, 0.69 × 2 and minority 1.00, 0.99 × 2, 0.38, 0.37.", "The electrons with a U may settle in several states, and this is the lowest that a search found in this cell.", "The band gap is indirect, from the zone-boundary point k = (0.5, 0, −1) to a point near k = (0.11, 0.01, 0.19). Both edges of the gap belong to the majority spin. The least direct gap within one spin lies at the zone-boundary point k = (0.5, 0, −1). Here k is in the reciprocal axes of the conventional cell.", "Spin–orbit coupling changes the gap by at most a third, and on average narrows the direct gaps by under a third of the least one, so the bands are taken not to be inverted by it."]}, "run_times": {"relaxation_and_ground_state": ["Our DFT code, r²SCAN+U single point, 15 runs (20 atoms): from 12 s (24 k-points, spin-polarised, light settings) to 24 s (36 k-points, spin-polarised) on 4 vCPUs (AMD EPYC), summing to 4.9 min.", "Our DFT code, r²SCAN+U single point, 24 runs (spin-polarised): from 7 s (20 atoms, 96 k-points, light settings) to 1.7 min (40 atoms, 96 k-points) on 16 vCPUs (AMD EPYC), summing to 12 min.", "Our DFT code, r²SCAN+U search for the lowest filling of the orbitals, 3 runs (20 atoms, 12 k-points, spin-polarised, light settings): 17 to 86 s each on 4 vCPUs (AMD EPYC), summing to 2.6 min.", "Our DFT code, r²SCAN+U relaxation, 9 runs (spin-polarised): from 24 s (20 atoms, 200 k-points, 2 steps) to 96 s (40 atoms, 48 k-points, 9 steps) on 16 vCPUs (AMD EPYC), summing to 7.8 min.", "Our DFT code, r²SCAN+U single point, 2 runs (spin-polarised, light settings): 26 s (20 atoms, 96 k-points) and 63 s (40 atoms, 50 k-points) on 16 vCPUs (AMD EPYC).", "Our DFT code, r²SCAN+U single point with band energies, 4 runs (20 atoms, spin-polarised): from 12 s (60 k-points, bands at 21 k-points) to 43 s (192 k-points, bands at 181 k-points) on 16 vCPUs (AMD EPYC), summing to 94 s.", "Our DFT code, r²SCAN+U+SOC single point with band energies, 2 runs (20 atoms, 60 k-points): 30 s (bands at 21 k-points) and 31 s (with a search for the band edges over many further k-points) on 16 vCPUs (AMD EPYC).", "Together these used 6.8 vCPU-hours."]}}